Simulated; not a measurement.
{"formula": "Na4MnCl6F", "space_group": "I-4m2", "property": "band gap", "method": {"name": "HSE06, without phonons or spin–orbit coupling", "program": "dft", "known_error": "In our tests on 44 magnetic insulators of 3d metals, HSE06 missed the measured gap, mostly an edge of absorption, by 0.7 eV on average, and was usually too wide."}, "notes": ["Whether the gap is direct is judged in the zone of the magnetic cell, which is twice as large as the crystal's primitive cell and folds its bands.", "HSE06 can hold up moments and open a false gap in a compound that is really a metal, as many with one d electron or a mixed valence are.", "The remaining notes are on the crystal's structure and ground state.", "r²SCAN+U+rVV10 can choose the wrong magnetic order, or give one to a crystal that really has none.", "With a U, an order of the d orbitals can distort a crystal far more than it really does."], "values": {"band_gap_eV": 1.6, "gap_type": "indirect", "least_direct_gap_eV": 1.63, "sizes_of_the_largest_moments_within_atomic_spheres_μB": {"Mn": 3.75}}, "structure": {"cell": {"a": 8.695, "c": 7.705}, "sites": [["Na", "8i", 0.2964, 0, 0.5935], ["Mn", "2a", 0, 0, 0], ["Cl", "4e", 0, 0, 0.297], ["Cl", "8g", 0.2007, 0.2007, 0], ["F", "2c", 0, 0.5, 0.25]], "relaxed_in": "r²SCAN+U+rVV10 (U = 1.7 eV on Mn)", "starting_structure": "a calculated one, made by putting other elements into a structure from the Materials Project or the Crystallography Open Database and relaxing it with the learned potential PET-OMat"}, "ground_state": {"method": "r²SCAN+U+rVV10", "program": "dft", "energy_above_hull_meV_per_atom": 128, "band_gap_eV": 0.57, "magnetic_order": "antiferromagnetic"}, "notes_on_the_results": {"notes": ["The remaining notes are on the crystal's structure and ground state.", "The crystal's relaxation began in space group F-43m with 12 atoms in the primitive cell, and didn't keep that symmetry."]}, "run_times": {"this_property": ["HSE06 single point with band energies (24 atoms, 16 k-points, bands at 3 k-points, spin-polarised): 68 s on 16 vCPUs (AMD EPYC)."]}}